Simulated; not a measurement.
{"formula": "MoPt6Al", "space_group": "P4/mmm", "property": "plasma frequency and Fermi velocity", "method": {"name": "r²SCAN", "program": "The DFT code and BoltzTraP2 26.3.1", "known_error": "In our tests on 28 metals, its plasma frequencies missed the measured ones by 13% in the median and were mostly too high, most of all in the magnets Fe and FeSn, at 1.7 and 2.6 times the measured."}, "notes": ["BoltzTraP2 interpolated the bands from 1085 irreducible k-points. The sums over the Fermi surface are at 300 K, without spin–orbit coupling. The plasma frequency is Drude's, unscreened. All electrons are taken to have one mean free path λ, which isn't calculated. Correlations that make electrons heavier are left out.", "These are the figures of the magnetic order that is given, and can change much with that order.", "The remaining notes are on the crystal's structure and ground state.", "r²SCAN can give a metal moments that are too large, or that the real one lacks, and can choose the wrong order."], "values": {"plasma_frequency_eV": 3.33, "rms_fermi_velocity_1e5_m_per_s": 3.43, "resistivity_times_mean_free_path_1e-16_ohm_m2": 17.7, "lowest_plasma_frequency_eV": 2.49, "highest_plasma_frequency_eV": 3.67, "resistivity_times_mean_free_path_along_best_axis_1e-16_ohm_m2": 15.1, "resistivity_times_mean_free_path_along_worst_axis_1e-16_ohm_m2": 27.2, "spin_polarisation_of_current_percent": 49}, "structure": {"cell": {"a": 3.915, "c": 7.856}, "sites": [["Mo", "1a", 0, 0, 0], ["Pt", "1c", 0.5, 0.5, 0], ["Pt", "1d", 0.5, 0.5, 0.5], ["Pt", "4i", 0, 0.5, 0.2488], ["Al", "1b", 0, 0, 0.5]], "relaxed_in": "r²SCAN", "starting_structure": "a calculated one from the Alexandria database"}, "ground_state": {"method": "r²SCAN", "program": "dft", "energy_above_hull_meV_per_atom": 56, "magnetic_order": "ferromagnetic"}, "notes_on_the_results": {"notes": ["The plasma frequency is 3.67 eV in the ab plane and 2.49 along c, with a root mean square of 3.33.", "The resistivity times λ is 15.1 × 10⁻¹⁶ Ω m² in the ab plane and 27.2 along c, with a harmonic mean of 17.7.", "The mean plasma frequency is 2.87 eV for the majority spin and 1.68 eV for the minority spin, which add in squares. In these sums the two spins have 0.41 and 0.13 states per eV and atom, with root-mean-square velocities of 3.42 and 3.48 × 10⁵ m/s. With one relaxation time, the current's spin polarisation is 49%, in favour of the majority spin."]}, "run_times": {"this_property": ["r²SCAN single point with band energies, 8 runs (8 atoms, 1,024 k-points, spin-polarised): from 14 s (bands at 72 k-points) to 43 s (bands at 320 k-points) on 16 vCPUs (AMD EPYC), summing to 3.1 min.", "BoltzTraP2, band interpolation and Boltzmann transport, 4 runs (8 atoms, 19 bands): from 6 s (72 irreducible k-points) to 15 s (1,085 irreducible k-points) on 4 vCPUs (AMD EPYC), summing to 41 s.", "Together these used 53 vCPU-minutes."]}}